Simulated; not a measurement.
{"formula": "Cr2VMoO6", "space_group": "R3", "property": "magnetic ordering temperature, exchange couplings and magnons", "method": {"name": "r²SCAN linear response, with a classical Monte Carlo", "program": "Our DFT code and UppASD 6.0.2"}, "notes": ["The spins are turned slightly, with all the electrons free to relax, and the energy is mapped on E = −Σ J e·e over pairs of unit vectors, so a positive J favours parallel spins.", "The response leaves out the U with which the crystal was relaxed.", "The Curie–Weiss temperature is much rougher than an ordering temperature, and can have the wrong sign where couplings compete.", "A coupling's neighbours are the number of such pairs that an atom of its first site has, on average.", "An element's sites are numbered as they come in the structure.", "The remaining notes are on the crystal's structure and ground state.", "In r²SCAN+U, our DFT code puts Mo₂O₃, of which our lists have no measured sample, 0.2 eV per Mo below a mixture of Mo and MoO₂, with the metal at its fitted energy. VASP, whose U acts on other orbitals, puts it 0.1 eV above. So the energy of a reaction in which trivalent Mo changes its valence is unsure by a few tenths of an eV per Mo, which can bear on the energy above the hull.", "The gap in r²SCAN+U may be too narrow, but a U on Mo or W can also open a gap in a crystal that is really a metal.", "r²SCAN+U can choose the wrong magnetic order, or give one to a crystal that really has none."], "caution": "Some of these results are doubtful; see the notes after them.", "structure": {"cell": {"a": 5.077, "c": 13.95}, "sites": [["Cr", "3a", 0, 0, 0], ["Cr", "3a", 0, 0, 0.4994], ["V", "3a", 0, 0, 0.697], ["Mo", "3a", 0, 0, 0.1957], ["O", "9b", 0.0118, 0.3196, 0.0939], ["O", "9b", 0.0214, 0.7128, 0.598]], "relaxed_in": "r²SCAN+U (U = 1 eV on Cr, 1 eV on V and 2.7 eV on Mo)", "starting_structure": "a calculated one from the Alexandria database"}, "values": {"curie_temperature_K": 366, "mean_field_temperature_K": 694, "curie_weiss_temperature_K": -421, "model_keeps_the_order": true, "magnon_bandwidth_meV": null, "mean_spins_with_what_they_induce_μB": {"Cr1": 2.77, "Cr2": 2.74, "V": 1.97, "Mo": 2.54}, "chief_couplings": [{"pair": "Cr1–Mo", "distance_Å": 2.73, "neighbours": 1, "spins": "opposed", "J_meV": -55.2}, {"pair": "Cr1–Mo", "distance_Å": 3.5, "neighbours": 3, "spins": "opposed", "J_meV": -1.3}, {"pair": "Cr2–V", "distance_Å": 2.76, "neighbours": 1, "spins": "opposed", "J_meV": -1.5}, {"pair": "Cr2–V", "distance_Å": 3.49, "neighbours": 3, "spins": "opposed", "J_meV": 9.7}, {"pair": "Cr2–Mo", "distance_Å": 2.96, "neighbours": 3, "spins": "opposed", "J_meV": -54.2}, {"pair": "Cr1–V", "distance_Å": 2.96, "neighbours": 3, "spins": "opposed", "J_meV": -9.6}, {"pair": "Cr1–Cr2", "distance_Å": 3.74, "neighbours": 3, "spins": "parallel", "J_meV": 4.4}, {"pair": "Cr1–Cr2", "distance_Å": 3.74, "neighbours": 3, "spins": "parallel", "J_meV": 1.0}, {"pair": "V–Mo", "distance_Å": 3.75, "neighbours": 3, "spins": "parallel", "J_meV": 7.1}]}, "ground_state": {"method": "r²SCAN+U", "program": "our DFT code", "energy_above_hull_meV_per_atom": 22, "magnetic_order": "ferrimagnetic"}, "notes_on_the_results": {"notes": ["In this calculation it is an insulator.", "All of one atom's couplings add up to: Cr1 +112, Cr2 +150, V +26.3, Mo +247 meV. In such a sum each counts as positive where it favours this order. The model fades them out between 7 and 14 Å, and each sum is of the faded ones, though the chief couplings are given whole. In the model, parallel spins lie 115 meV per spin above this order, with the structure held.", "This order isn't quite stable in the model, but cooling it in UppASD finds nothing that is lower by a thousandth of its energy. But our DFT code, with all the couplings that its k-mesh gives and none faded out, warned that the order is unstable. So it is doubtful that the order holds, though the model keeps it.", "Near its ordering temperature its more weakly coupled spins have lost most of their order, which loosens the ties among the rest. So that temperature is from a second Monte Carlo, on a larger sample that is shaped for the stiffness left there. It is only an estimate, and may be the temperature at which the order spreads across one of that sample's layers. In a ferrimagnet the Curie–Weiss temperature describes only the susceptibility far above the transition, and says little about the transition itself.", "Since this order isn't stable in the model, it has no magnons.", "The response is on a k-mesh of 343 points, with a smearing of 0.05 eV.", "Moments on 4d and 5d elements, here Mo, often shrink when they're turned far, which this model leaves out.", "With the same couplings, quantum spins that all had one S would have mean-field and Curie–Weiss temperatures (S + 1)/S times as large as these classical ones. But the model's moments differ in size, and if the real spins do too, no such factor holds.", "For Cr, Mn, Fe and Ni, r²SCAN's couplings are usually too strong (judging by Alaei et al., arXiv:2504.15764). Classical spins order too low, which partly hides that in the temperature."]}, "run_times": {"this_property": ["Our DFT code, r²SCAN single point (10 atoms, 162 k-points, spin-polarised, light settings): 20 s on 4 vCPUs (AMD EPYC).", "Our DFT code, r²SCAN single point with exchange couplings (10 atoms, 7×7×7 k-mesh, spin-polarised): 98 s on 16 vCPUs (Intel Xeon).", "UppASD, classical Heisenberg Monte Carlo temperature scan with the model's ground state (4 spins and 892 couplings per cell, supercells of some thousands of spins): 4.5 min on 2 vCPUs (AMD EPYC).", "UppASD, classical Heisenberg Monte Carlo temperature scan on a larger sample (a supercell of some tens of thousands of spins): 16 min on 4 vCPUs (AMD EPYC).", "Together these used 1.7 vCPU-hours."]}}